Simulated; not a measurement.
{"formula": "BaSrZn2F8", "space_group": "I-4", "property": "dielectric response", "method": {"name": "r²SCAN perturbation theory, at 0 K", "program": "dft", "known_error": "In our tests against measurements, in r²SCAN, electronic permittivities of main-group and closed-shell compounds were typically 4% too high (65 crystals), and static ones under 20 were 4% off (85, mostly measured at room temperature)."}, "notes": ["The indices and the reflectance, at normal incidence, hold well below the gap and above the vibrations, and the polarisability is by Clausius and Mossotti's relation. A single permittivity is a mean over directions, and the single index and the reflectance follow from the mean electronic permittivity. The principal indices are listed lowest first, and the birefringence is their spread.", "Tensors have x along a and y in the plane of a and b, and a Born tensor is that of the atom at its site's listed position, with a row for each direction of the field. An element's sites are numbered in the structure's order.", "The listed frequencies are harmonic, at Γ and transverse, with each degenerate set given once. Stability away from Γ wasn't calculated.", "The static permittivity is for a cell that keeps its shape, so it leaves out any part from a piezoelectric strain.", "The remaining notes are on the crystal's structure and ground state.", "The gap of a halide in r²SCAN is typically 25 to 35% too narrow, by our tests."], "values": {"static_permittivity": 11.3, "electronic_permittivity": 2.23, "ionic_permittivity": 9.1, "refractive_index": 1.49, "principal_refractive_indices": [1.493, 1.496, 1.496], "birefringence": 0.002, "reflectance_below_the_gap": 0.039, "electronic_polarisability_Å3_per_formula_unit": 12.9, "static_permittivity_tensor": [[13.2, 0, 0], [0, 13.2, 0], [0, 0, 7.56]], "electronic_permittivity_tensor": [[2.24, 0, 0], [0, 2.24, 0], [0, 0, 2.23]], "born_charges_e": [{"site": "Ba", "mean": 2.61, "tensor": [[2.57, 0.01, 0], [-0.01, 2.57, 0], [0, 0, 2.69]]}, {"site": "Sr", "mean": 2.47, "tensor": [[2.42, 0.02, 0], [-0.02, 2.42, 0], [0, 0, 2.55]]}, {"site": "Zn1", "mean": 2.08, "tensor": [[2.13, 0, 0], [0, 2.13, 0], [0, 0, 1.97]]}, {"site": "Zn2", "mean": 2.08, "tensor": [[2.15, -0.04, 0], [0.04, 2.15, 0], [0, 0, 1.94]]}, {"site": "F1", "mean": -1.16, "tensor": [[-1.12, -0.26, -0.04], [-0.26, -1.22, 0.23], [-0.04, 0.24, -1.12]]}, {"site": "F2", "mean": -1.15, "tensor": [[-1.08, -0.22, 0.04], [-0.23, -1.21, -0.27], [0.02, -0.3, -1.17]]}], "infrared_active_frequencies_cm-1": [58, 58, 90, 110, 123, 144, 163, 166, 185, 204, 225, 252, 256, 270, 402, 417, 425, 444], "permittivity_that_each_adds": [0.01, 4.79, 0.93, 0.48, 0.08, 0.62, 0.1, 0.18, 0.09, 0.01, 0.8, 0.03, 0.24, 0.19, 0.12, 0.01, 0.34, 0.08], "other_optical_frequencies_cm-1": [115, 152, 203, 307, 469, 481], "highest_polar_longitudinal_frequency_cm-1": 502}, "structure": {"cell": {"a": 5.549, "c": 12.07}, "sites": [["Ba", "2a", 0, 0, 0], ["Sr", "2c", 0, 0.5, 0.25], ["Zn", "2b", 0, 0, 0.5], ["Zn", "2d", 0, 0.5, 0.75], ["F", "8g", 0.1422, 0.2528, 0.4136], ["F", "8g", 0.1651, 0.751, 0.828]], "relaxed_in": "r²SCAN", "starting_structure": "a calculated one from the Alexandria database"}, "ground_state": {"method": "r²SCAN", "program": "dft", "energy_above_hull_meV_per_atom": 45, "magnetic_order": "none"}, "notes_on_the_results": {"notes": ["Of the 9.10 that the ions add to the mean permittivity, 4.79 comes from the vibration at 58 cm⁻¹ (kinetic energy 76% F and 16% Ba), 0.93 from that at 90 cm⁻¹ (49% F, 26% Zn and 17% Sr) and 0.80 from that at 225 cm⁻¹ (89% F). The polar vibrations' mean frequency, weighted by what each adds and taken over inverse squares, is 74 cm⁻¹.", "The lowest optical vibration's kinetic energy is 57% Zn and 28% F, and the highest one's 100% F."]}, "run_times": {"this_property": ["r²SCAN DFPT Γ-point phonons, permittivity and Born charges with their ground state (12 atoms, 4×4×4 k-mesh, further k-points of its own for the field's response): 33 s on 16 vCPUs (Intel Xeon)."]}}